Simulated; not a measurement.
{"property": "formation energy and charge levels of a defect in a 2D semiconductor or insulator", "host": "monolayer MoTe₂ (2H)", "formula": "MoTe2", "defect": "Re on a site of Mo beside O on a site of Te", "symbol": "Re_Mo–O_Te", "series": ["Atoms on a site of Mo, beside O on a site of Te, in monolayer MoTe₂, with what is put in changing", "Monolayers with Re on the site of a cation beside O on the site of an anion, with the host changing"], "method": "Plane-wave PAW DFT in our DFT code, on a free-standing monolayer that repeats only in its plane, with no symmetry and no vibrations. r²SCAN+rVV10 made 77 rough relaxations in a cell of 36 sites at one k-point, from different sites, remade bonds, random moves and net spins, and from the lowest neutral shapes among 120 relaxations in the learned potential PET-MAD and in another. r²SCAN+rVV10 relaxed the lowest few at each charge in the main cell of 108 sites at Γ, and HSE06, which has no dispersion here, relaxed the lowest few of those, and each charge's shape at the next. r²SCAN+rVV10 also tried HSE06's lowest. rev-vdW-DF2 relaxed only r²SCAN+rVV10's lowest, or failing that HSE06's. Each of these three functionals has its own lattice, which is held. Forces were brought under 0.025 eV/Å. The charges from −2 to +2 were tried. The screened hybrid is a single point on HSE06's structure. It is r²SCAN with a share of exact exchange that follows the sheet's calculated screening, from 5% at short range to 100% at long range. Spin–orbit coupling is only in the values that name it, which are single points with any moment along the normal. Each listed charge's lowest state in the main cell was tested by our DFT code's search for lower electronic states. A charged cell is corrected to a lone defect by our own form of the dielectric-slab correction (after Komsa and others, Phys. Rev. X 4, 031044), with r²SCAN+rVV10's static polarisabilities and the far atoms' potentials.", "lab_check_and_known_error": "This kind missed its lab check for levels, sites and ionisation energies, and passed it for the type of doping. The levels were measured by tunnelling in Mo and W dichalcogenides on substrates, while these sheets are free, and are themselves uncertain by 0.1 to 0.35 eV. With spin–orbit shifts added, HSE06's one-electron levels missed 21 measured depths by 0.30 eV on average (14% of the gap, against a mark of 10%), mostly by being shallower, and ordered 87% of clearly different pairs rightly. Its charge transition levels missed 12 by 0.29 eV (15%), the screened hybrid's by 0.27 (14%), and both ordered only 55% rightly. HSE06 had the measured type of doping in 24 of 26 cases, and the site, shape or spin in 10 of 14, some of them measured on thicker crystals, and two hosts' ionisation energies missed by 3% on average. Before doubtful measurements were set aside those were 25 of 29, 10 of 15 and, for three hosts, 6%. No formation energy was checked against a measurement. In r²SCAN+rVV10, and mostly in Mo and W dichalcogenides, a cell about twice as large moved formation energies and levels by 0.02 eV on average (under 1% of the mean energy or gap), though a shallow carrier's can move by 0.2. In that functional VASP repeated 49 formation energies to 0.02 eV on average (0.7% of their mean size), and 99 levels to under 0.01 eV (0.3% of the gap). In 59 cases from across this kind, a search with three times the starts found an HSE06 state that was over 0.1 eV lower (4% of a typical gap) at 10 of 195 charges, by up to 0.85 eV, though at none in a Mo or W dichalcogenide.", "definitions": "A defect counts as named while its guests stay near their sites and no other atom leaves its own by most of a bond. Other defects of the same atoms, such as swaps, weren't searched in full. Charge transition levels are thermodynamic, between the lowest shapes and spins found at each charge, and include the weakly screened energy of charging a sheet in vacuum. Of the band gaps, only the screened hybrid's and G₀W₀'s have that energy too, so a level just beyond another method's edge (a negative depth) can be inside a free sheet's gap. The screened hybrid's depths can be a few tenths of an eV too large, as its gap is mostly wider than G₀W₀'s and lacks spin–orbit coupling. A substrate or a dielectric would narrow the gap, and make donors and acceptors shallower. A carrier spreads over the cell if its mean weight on the outer half of the atoms is over 60% of that on all. A charge that is only such a carrier isn't counted, and a method that doesn't hold a charge has no value for its levels. A defect that is positive at mid-gap acts as a donor, and one that is negative as an acceptor, while a neutral one may still be a deep trap. There two charges are given where a level lies within 0.1 eV, and a neutral defect's spread carrier counts as given up. The screening length is 2π times the in-plane polarisability. One-electron levels are Kohn–Sham eigenvalues above that method's valence band, aligned by the far atoms with no charge correction. They're among the ten bands on either side of the last filled one, less those that spread over the cell. Without spin or spin–orbit coupling each holds two electrons. HSE06's solid reservoirs have r²SCAN+rVV10's cells, which are scaled to its own minimum unless they hold layers, chains or molecules. In a limit that is rich in one of the host's elements, the monolayer sets the other's, and no further compound is considered. A method in which the monolayer is unstable against its elements has no such limits. Heights count from the bent sheet, and nearest atoms are in Å from the defect's middle, with z along the normal. Moments are Hirshfeld's. A small v is a vacancy.", "notes": ["HSE06 suits metals poorly, so its formation energies that rest on metallic Re are less sure, though the levels don't rest on that. In HSE06, r²SCAN+rVV10 and rev-vdW-DF2 that metal has a cohesion of about 6.8, 8.0 and 8.1 eV an atom.", "Re_Mo–O_Te(-1) has another spin within 0.05 eV in HSE06, so its spin is undecided.", "Re_Mo–O_Te(-1) has opposed moments in HSE06, which favours them, so it may be a broken-symmetry stand-in for the true spin state. Its largest moment is 0.8 μB there, and 0.0 in r²SCAN+rVV10, where a search found a state only 8 meV lower, probably with moments.", "At the charge +2, r²SCAN+rVV10 didn't hold a further hole at the defect.", "In HSE06 the level to the charge -2 lies well inside the conduction band, and isn't listed."], "host_values": {"lattice_constants_Å": {"HSE06": [3.512], "r²SCAN+rVV10": [3.54], "rev-vdW-DF2": [3.538]}, "bonds_in_HSE06_Å": {"Mo–Te": [2.7]}, "band_gap_eV": {"HSE06": 1.57, "screened hybrid": 1.9, "r²SCAN+rVV10": 1.17, "rev-vdW-DF2": 1.11, "r²SCAN+rVV10 with spin–orbit coupling": 1.04, "G₀W₀ from r²SCAN, on HSE06's structure": 1.67}, "valence_band_from_the_vacuum_eV": {"HSE06": -5.22, "screened hybrid": -5.4, "r²SCAN+rVV10": -5.08, "rev-vdW-DF2": -5.08, "r²SCAN+rVV10 with spin–orbit coupling": -4.95}, "static_screening_length_in_r²SCAN+rVV10_Å": 67.6, "carriers_trapped_by_the_perfect_sheet": {"about": "In the same cells and methods, the sheet with no defect was searched for a pair of holes or of electrons that traps itself, from joined atoms and broken bonds, and in HSE06 for a single carrier, from a few distortions. A positive depth means that they are lower trapped than in the band, and a negative one that the state is metastable. No barrier to trapping was calculated, and none of this was checked against a measurement.", "states": [{"carriers": "an electron", "structure_in_HSE06": "No bond is made or broken. The largest moment is 0.78 μB, on Mo.", "transition": "(0/-1)", "below_the_conduction_band_eV": {"HSE06": -0.06, "screened hybrid": 0.02}}, {"carriers": "two electrons", "structure_in_HSE06": "No bond is made or broken. The largest moment is 0.80 μB, on Mo.", "transition": "(0/-2)", "below_the_conduction_band_eV": {"HSE06": -0.33, "screened hybrid": -0.24}}]}, "formation_energy_eV_per_formula_unit": {"HSE06": -1.0, "r²SCAN+rVV10": -0.66, "rev-vdW-DF2": -0.53}}, "formation_energy_when_neutral_eV": {"from hcp Re, O₂ gas, bcc Mo and solid Te (P3_121)": {"HSE06": 0.0, "r²SCAN+rVV10": -0.29, "rev-vdW-DF2": -0.37}, "on the two limits": "They are lower bounds, since a guest's own compounds with the host's elements may form first, which can raise them by several eV.", "Mo-rich, with Re from hcp Re and O from O₂ gas": {"HSE06": -0.5, "r²SCAN+rVV10": -0.63, "rev-vdW-DF2": -0.64}, "Te-rich, with Re from hcp Re and O from O₂ gas": {"HSE06": -1.0, "r²SCAN+rVV10": -0.96, "rev-vdW-DF2": -0.9}}, "energy_to_part_it_into_its_two_neutral_defects_eV": {"HSE06": -0.03, "r²SCAN+rVV10": -0.06, "rev-vdW-DF2": -0.08}, "charge_with_the_Fermi_level_at_mid_gap": {"HSE06": "0", "screened hybrid": "+1 or 0", "r²SCAN+rVV10": "+1 or 0", "rev-vdW-DF2": "+1 or 0"}, "charges_stable_within_the_gap": {"HSE06": [1, 0, -1], "screened hybrid": [1, 0, -1]}, "charge_transition_levels": [{"transition": "(+1/0)", "from_the_vacuum_eV": {"HSE06": -4.58, "screened hybrid": -4.51, "r²SCAN+rVV10": -4.57, "rev-vdW-DF2": -4.52, "r²SCAN+rVV10 with spin–orbit coupling": -4.56}, "above_the_valence_band_eV": {"HSE06": 0.63, "screened hybrid": 0.89, "r²SCAN+rVV10": 0.5, "rev-vdW-DF2": 0.56, "r²SCAN+rVV10 with spin–orbit coupling": 0.39}, "below_the_conduction_band_eV": {"HSE06": 0.94, "screened hybrid": 1.02, "r²SCAN+rVV10": 0.67, "rev-vdW-DF2": 0.55, "r²SCAN+rVV10 with spin–orbit coupling": 0.65}}, {"transition": "(0/-1)", "from_the_vacuum_eV": {"HSE06": -3.83, "screened hybrid": -3.75, "r²SCAN+rVV10": -3.8, "rev-vdW-DF2": -3.92, "r²SCAN+rVV10 with spin–orbit coupling": -3.8}, "above_the_valence_band_eV": {"HSE06": 1.39, "screened hybrid": 1.64, "r²SCAN+rVV10": 1.27, "rev-vdW-DF2": 1.16, "r²SCAN+rVV10 with spin–orbit coupling": 1.14}, "below_the_conduction_band_eV": {"HSE06": 0.18, "screened hybrid": 0.26, "r²SCAN+rVV10": -0.1, "rev-vdW-DF2": -0.05, "r²SCAN+rVV10 with spin–orbit coupling": -0.1}}], "agreement_of_the_methods": "HSE06, r²SCAN+rVV10 and rev-vdW-DF2 disagree on the sign of the formation energy from the elements, and span 0.37 eV, or 100% of the largest. HSE06, screened hybrid, r²SCAN+rVV10 and rev-vdW-DF2 agree on its charge at mid-gap, though a level lies close to there. From the vacuum, the 4 functionals' (+1/0) levels span 0.07 eV, or 4% of HSE06's gap. From the vacuum, the 4 functionals' (0/-1) levels span 0.17 eV, or 11% of HSE06's gap.", "states": [{"charge": 1, "method": "HSE06", "net_spin_μB": 0, "structure": "One Re lies 0.08 Å along the normal and 0.20 Å sideways from a site of Mo, with 1 O at 2.04 Å, 5 Te at 2.69 (×3) and 2.71 (×2) Å and 6 Mo at 3.13 (×2), 3.50 (×2) and 3.64 (×2) Å. One O lies 0.90 Å inwards from a site of Te, with 1 Re at 2.04 Å and 2 Mo at 2.05 Å. The two sites are 2.71 Å apart. Of the host's atoms, these have drawn together: Mo–Mo from 3.51 to 3.15 Å. The Re and the O are 2.04 Å apart.", "Bader_charges_e": ["Re +0.46", "O -1.11"], "one_electron_levels_in_the_gap_eV": {"HSE06": ["1.36: empty, 65% on Mo, 17% on Re, 16% on Te"], "r²SCAN+rVV10 with spin–orbit coupling": ["0.84 (×2): empty"]}, "charge_correction_eV": 0.64, "nearest_atoms": ["Re 0.00 -0.90 -0.17", "O 0.00 0.90 0.79", "Mo 1.58 1.81 -0.16", "Mo -1.57 1.81 -0.16", "Te 1.66 -1.98 1.67", "Te -1.66 -1.98 1.67", "Te -1.73 -2.10 -1.84", "Te 1.72 -2.10 -1.85", "Te 0.00 0.91 -2.18", "Te -1.70 3.83 1.69", "Te 1.70 3.83 1.68", "Te -3.39 0.95 1.70", "Te 3.39 0.94 1.69", "Mo -1.72 -4.10 -0.03", "Mo 1.72 -4.11 -0.03", "Mo -3.49 -1.08 -0.08", "Mo 3.49 -1.08 -0.08", "Mo 0.00 4.94 -0.08"]}, {"charge": 0, "method": "HSE06", "net_spin_μB": 1, "structure": "One Re lies 0.10 Å along the normal and 0.38 Å sideways from a site of Mo, with 1 O at 2.03 Å, 5 Te at 2.65, 2.70 (×2) and 2.74 (×2) Å and 4 Mo at 3.04 (×2) and 3.50 (×2) Å. One O lies 0.86 Å inwards and 0.11 Å sideways from a site of Te, with 1 Re at 2.03 Å and 2 Mo at 2.05 Å. The two sites are 2.71 Å apart. Of the host's atoms, these have drawn together: Mo–Mo from 3.51 to 3.15 Å. The Re and the O are 2.03 Å apart.", "largest_moments_μB": ["Re 0.69", "Mo 0.26", "Mo 0.26", "Mo 0.13", "Mo -0.11", "Mo -0.11", "Mo -0.07"], "Bader_charges_e": ["Re +0.50", "O -1.10"], "one_electron_levels_in_the_gap_eV": {"HSE06": ["0.34: up, filled, 55% on Mo, 23% on Te, 20% on Re", "0.10: down, filled, 65% on Mo, 26% on Te, 8% on Re"], "r²SCAN+rVV10 with spin–orbit coupling": ["0.38: filled"]}, "nearest_atoms": ["Re 0.00 -0.88 -0.19", "O 0.00 0.88 0.83", "Mo -1.57 1.73 -0.16", "Mo 1.57 1.73 -0.17", "Te 1.62 -2.16 1.61", "Te -1.62 -2.16 1.61", "Te 1.67 -2.28 -1.79", "Te -1.67 -2.28 -1.79", "Te 0.00 0.85 -2.20", "Te 3.37 0.80 1.69", "Te -3.37 0.80 1.69", "Te -1.70 3.72 1.69", "Te 1.70 3.72 1.69", "Mo 3.49 -1.22 -0.08", "Mo -3.49 -1.22 -0.08", "Mo 1.73 -4.37 -0.03", "Mo -1.73 -4.37 -0.03", "Mo 0.00 4.83 -0.08"], "next_states_found": [{"higher_by_eV": {"HSE06": 0.23}, "net_spin_μB": 1, "structure": "One Re lies 0.08 Å along the normal and 0.27 Å sideways from a site of Mo, with 1 O at 2.04 Å, 5 Te at 2.66, 2.68, 2.71 (×2) and 2.73 Å and 4 Mo at 3.09, 3.17, 3.40 and 3.58 Å. One O lies 0.90 Å inwards and 0.06 Å sideways from a site of Te, with 1 Re at 2.04 Å and 2 Mo at 2.05 Å. The two sites are 2.70 Å apart. Of the host's atoms, these have drawn together: Mo–Mo from 3.51 to 3.13 Å. The Re and the O are 2.04 Å apart."}]}, {"charge": -1, "method": "HSE06", "net_spin_μB": 0, "structure": "One Re lies 0.12 Å along the normal and 0.42 Å sideways from a site of Mo, with 1 O at 2.05 Å, 5 Te at 2.62, 2.71 (×2) and 2.75 (×2) Å and 4 Mo at 3.02 (×2) and 3.51 (×2) Å. One O lies 0.83 Å inwards and 0.15 Å sideways from a site of Te, with 2 Mo at 2.04 Å and 1 Re at 2.05 Å. The two sites are 2.71 Å apart. Of the host's atoms, these have drawn together: Mo–Mo from 3.51 to 3.12 Å. The Re and the O are 2.06 Å apart.", "largest_moments_μB": ["Mo 0.76", "Mo -0.76", "Mo 0.09", "Mo -0.09", "Mo 0.08", "Mo -0.08"], "Bader_charges_e": ["Re +0.44", "O -1.10"], "one_electron_levels_in_the_gap_eV": {"HSE06": ["0.65: up, filled, 40% on Mo, 34% on Re, 23% on Te", "0.65: down, filled, 40% on Mo, 34% on Re, 23% on Te"], "r²SCAN+rVV10 with spin–orbit coupling": ["0.69 (×2): filled"]}, "charge_correction_eV": 0.64, "nearest_atoms": ["Re 0.00 -0.88 -0.22", "O 0.00 0.88 0.85", "Mo -1.56 1.71 -0.16", "Mo 1.56 1.71 -0.16", "Te 1.60 -2.21 1.57", "Te -1.60 -2.21 1.57", "Te 0.00 0.83 -2.21", "Te 1.66 -2.35 -1.77", "Te -1.66 -2.35 -1.77", "Te 3.35 0.76 1.69", "Te -3.36 0.75 1.69", "Te -1.70 3.69 1.70", "Te 1.70 3.69 1.70", "Mo 3.48 -1.26 -0.09", "Mo -3.48 -1.26 -0.09", "Mo 1.86 -4.45 -0.02", "Mo -1.86 -4.45 -0.02", "Mo 0.00 4.79 -0.07", "Te 3.47 0.77 -1.86", "Te -3.47 0.77 -1.86"], "next_states_found": [{"higher_by_eV": {"HSE06": 0.02}, "net_spin_μB": 2, "structure": "One Re lies 0.09 Å along the normal and 0.45 Å sideways from a site of Mo, with 1 O at 2.02 Å, 5 Te at 2.65, 2.69, 2.72, 2.74 and 2.77 Å and 3 Mo at 3.01, 3.04 and 3.43 Å. One O lies 0.84 Å inwards and 0.17 Å sideways from a site of Te, with 1 Re at 2.02 Å and 2 Mo at 2.04 Å. The two sites are 2.70 Å apart. Of the host's atoms, these have drawn together: Mo–Mo from 3.51 to 3.12 Å. The Re and the O are 2.02 Å apart. Its moments are opposed (a broken-symmetry state), so this isn't a true gap between multiplets."}, {"higher_by_eV": {"HSE06": 0.05}, "net_spin_μB": 0, "structure": "One Re lies 0.09 Å along the normal and 0.45 Å sideways from a site of Mo, with 1 O at 2.02 Å, 5 Te at 2.64, 2.69, 2.72, 2.74 and 2.77 Å and 3 Mo at 3.01, 3.03 and 3.42 Å. One O lies 0.84 Å inwards and 0.18 Å sideways from a site of Te, with 1 Re at 2.02 Å and 2 Mo at 2.04 Å. The two sites are 2.71 Å apart. Of the host's atoms, these have drawn together: Mo–Mo from 3.51 to 3.11 Å. The Re and the O are 2.02 Å apart. Its moments are opposed (a broken-symmetry state), so this isn't a true gap between multiplets."}]}], "lowest_neutral_shapes_of_the_search": [{"method": "r²SCAN+rVV10, roughly, in the small cell", "above_the_lowest_eV": 0.0, "net_spin_μB": 1, "structure": "One Re lies 0.08 Å along the normal and 0.38 Å sideways from a site of Mo, with 1 O at 2.05 Å, 5 Te at 2.66, 2.71 (×2) and 2.76 (×2) Å and 4 Mo at 3.07 (×2), 3.53 and 3.56 Å. One O lies 0.83 Å inwards and 0.10 Å sideways from a site of Te, with 1 Re at 2.05 Å and 2 Mo at 2.06 Å. The two sites are 2.71 Å apart. Of the host's atoms, these have drawn together: Mo–Mo from 3.54 to 3.18 Å. The Re and the O are 2.04 Å apart."}, {"method": "r²SCAN+rVV10, roughly, in the small cell", "above_the_lowest_eV": 1.78, "net_spin_μB": 1, "structure": "One Re lies in the sheet's middle plane, in a hollow, with 2 Mo at 2.58 and 2.62 Å and 6 Te at 2.63, 2.66 (×3) and 2.83 (×2) Å. One O lies 0.96 Å inwards and 0.33 Å sideways from a site of Te, with 2 Mo at 1.92 Å. A site of Mo is empty, and around it Te–Te is 3.54, 3.56, 3.65, 3.67, 3.72 and 3.78 Å, against 3.54 and 3.59 Å in the perfect sheet. The two sites are 2.71 Å apart. Of the host's atoms, these have drawn together: Mo–Mo from 3.54 to 3.05 Å. The Re and the O are 4.12 Å apart."}, {"method": "r²SCAN+rVV10, roughly, in the small cell", "above_the_lowest_eV": 2.0, "net_spin_μB": 1, "structure": "One Mo lies in the sheet's middle plane, in a hollow, with 2 Mo at 2.62 Å and 6 Te at 2.68 (×4) and 2.88 (×2) Å. One Re lies 0.08 Å along the normal and 0.21 Å sideways from a site of Mo, with 1 O at 1.95 Å, 5 Te at 2.66, 2.70 (×2) and 2.74 (×2) Å and 3 Mo at 3.05, 3.43 and 3.58 Å. One O lies 0.94 Å inwards and 0.35 Å sideways from a site of Te, with 1 Mo at 1.92 Å and 1 Re at 1.95 Å. A site of Mo is empty, and around it Te–Te is 3.62, 3.64, 3.75 (×3) and 3.79 Å, against 3.54 and 3.59 Å in the perfect sheet. The Re and the O are 1.95 Å apart."}, {"method": "r²SCAN+rVV10, roughly, in the small cell", "above_the_lowest_eV": 2.14, "net_spin_μB": 1, "structure": "One Re lies 0.39 Å along the normal and 1.20 Å sideways from a site of Mo, with 1 O at 2.02 Å, 3 Mo at 2.67, 2.87 and 3.55 Å and 5 Te at 2.69 (×2), 2.73, 2.91 and 2.95 Å. From it, that site's other neighbours are 1 Te at 4.19 Å. One O lies 0.75 Å inwards and 0.36 Å sideways from a site of Te, with 1 Re at 2.02 Å and 2 Mo at 2.06 and 2.10 Å. The two sites are 2.71 Å apart. The Re and the O are 2.02 Å apart."}], "run_times": ["r²SCAN+rVV10 single point in our DFT code (36 atoms): 14 s on 4 vCPUs (AMD EPYC).", "r²SCAN+rVV10 rough relaxations of the search, up to eight in turn, in our DFT code, 17 runs (36 atoms): 45 to 2,264 s each on 4 vCPUs (AMD EPYC 9755).", "relaxations with a learned potential, and not DFT (36 atoms): 5 s on one shared H100.", "relaxations with the learned potential PET-MAD, and not DFT (36 atoms): 75 s on 16 vCPUs (AMD EPYC).", "r²SCAN+rVV10 single point in our DFT code, 6 runs (108 atoms): 46 to 343 s each on 16 vCPUs (AMD EPYC, AMD EPYC 9755, Intel Xeon Platinum 8488C).", "r²SCAN+rVV10 relaxation in our DFT code, 12 runs (108 atoms): 184 to 710 s each on 16 vCPUs (AMD EPYC 9755, Intel Xeon 6975P-C).", "HSE06 single point in our DFT code (108 atoms): 408 s on 16 vCPUs (AMD EPYC).", "HSE06 relaxation in our DFT code, 16 runs (108 atoms): 16 to 63 s each on one H100.", "HSE06 search for a lower electronic state in our DFT code, 6 runs (108 atoms): 91 to 325 s each on one H100.", "r²SCAN+rVV10 search for a lower electronic state in our DFT code, in which at least one calculation stopped for want of memory, 2 runs (108 atoms): 537 to 733 s each on 16 vCPUs (Intel Xeon 6975P-C).", "r²SCAN+rVV10 search for a lower electronic state in our DFT code, 2 runs (108 atoms): 37 to 52 s each on one H100.", "screened hybrid single point in our DFT code (108 atoms): 43 s on one H200.", "screened hybrid single point with a search for a lower electronic state in our DFT code, 4 runs (108 atoms): 64 to 213 s each on one H100.", "rev-vdW-DF2 single point in our DFT code (108 atoms): 52 s on 16 vCPUs (AMD EPYC).", "rev-vdW-DF2 relaxation with a search for a lower electronic state in our DFT code, 4 runs (108 atoms): 163 to 956 s each on 16 vCPUs (AMD EPYC 9755, Intel Xeon 6975P-C).", "r²SCAN+rVV10 spin–orbit single point in our DFT code (108 atoms): 17 s on one H100.", "r²SCAN+rVV10 spin–orbit single point with a search for a lower electronic state in our DFT code, 4 runs (108 atoms): 30 to 83 s each on one H100.", "r²SCAN+rVV10 search for a lower electronic state in our DFT code, 4 runs (108 atoms): 983 to 1,532 s each on 16 vCPUs (AMD EPYC 9755)."]}